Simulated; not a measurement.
{"formula": "Ta3MoS6", "space_group": "P6_322", "property": "electric field gradients and quadrupole couplings", "method": {"name": "r²SCAN", "program": "dft", "known_error": "In our tests on 74 crystals, none a known magnet or with a U, 83 quadrupole couplings lay typically 10% from the measured ones, but small ones can be far off, and in four salts with nearly degenerate d orbitals Fe's Mössbauer splittings were mostly 1.6 to 3 times too large."}, "notes": ["The gradients are for atoms at rest. Vzz is the tensor's principal value of largest size. A coupling is the size of eQVzz/h, for the isotope's tabulated quadrupole moment Q (Stone, IAEA, INDC(NDS)-0833, 2021). A site's number counts its element's sites in the structure's order.", "Spin–orbit coupling is left out, which can move the gradients at and beside Ta. In our tests it moved some heavy elements' by next to nothing, and Bi's in Bi₂Se₃ by over half.", "The remaining notes are on the crystal's structure and ground state.", "r²SCAN can give a metal moments that are too large, or that the real one lacks, and can choose the wrong order."], "caution": "Some of these results are doubtful; see the notes after them.", "values": {"sites": {"Ta1": {"Vzz_1e21_V_per_m2": -9.0, "asymmetry": 0.01, "isotope": "181Ta", "quadrupole_coupling_size_MHz": 690, "highest_NQR_line_MHz": 148}, "Ta2": {"Vzz_1e21_V_per_m2": -8.63, "asymmetry": 0.1, "isotope": "181Ta", "quadrupole_coupling_size_MHz": 662, "highest_NQR_line_MHz": 142}, "Mo": {"Vzz_1e21_V_per_m2": 9.91, "asymmetry": 0.12, "isotope": "95Mo", "quadrupole_coupling_size_MHz": 5.27, "highest_NQR_line_MHz": 1.58}, "S": {"Vzz_1e21_V_per_m2": 2.41, "asymmetry": 0.46, "isotope": "33S", "quadrupole_coupling_size_MHz": 4.04, "highest_NQR_line_MHz": 2.09}}}, "structure": {"cell": {"a": 5.76, "c": 12.338}, "sites": [["Ta", "2a", 0, 0, 0], ["Ta", "4f", "1/3", "2/3", 0.5026], ["Mo", "2c", "1/3", "2/3", 0.25], ["S", "12i", 0.0024, 0.3339, 0.127]], "relaxed_in": "r²SCAN", "starting_structure": "a guess, made by putting other elements into another crystal's structure, and relaxing or resizing it with learned potentials"}, "ground_state": {"method": "r²SCAN", "program": "dft", "energy_above_hull_meV_per_atom": 21, "magnetic_order": "antiferromagnetic"}, "notes_on_the_results": {"notes": ["By Löwdin's projections, S's p orbital along the axis of Vzz holds 1.45 electrons, and the two across it 1.51 each on average. These counts move charge from anions to cations, so they compare only between sites with like neighbours, and to about 0.03 electron. In our tests an imbalance of under 0.2 electron followed the gradient poorly.", "At Ta1, Ta2 and Mo, a coarser mesh of k-points may change the gradient by up to a quarter, or by 0.04 × 10²¹ V/m² where it is small.", "The gradients are those of the magnetic state, whose order, uneven filling of the orbitals or slight distortion can give a site a gradient or an asymmetry that the structure's symmetry forbids. Where it makes a site's atoms differ, the largest is given. Vzz runs from +2.16 to +2.41 at S. An NQR line leaves out the hyperfine field of that order, which would split it.", "The remaining notes are on the crystal's structure and ground state.", "The ground state's bands, in r²SCAN, touch or overlap only slightly, and that functional can close a real gap."]}, "run_times": {"this_property": ["r²SCAN single point with electric field gradients, 2 runs (40 atoms, spin-polarised): 3.6 min (90 k-points) and 5.1 min (144 k-points) on 16 vCPUs (AMD EPYC).", "r²SCAN single point (40 atoms, 120 k-points, spin-polarised): 7.3 min on 16 vCPUs (AMD EPYC).", "Together these used 4.3 vCPU-hours."]}}